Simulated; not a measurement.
{"formula": "Ta2NbIn", "space_group": "P4/mmm", "property": "relaxed structure and formation energy", "method": {"name": "r²SCAN", "program": "dft", "known_error": "On alloys and other crystals with few anions or none in our tests, it missed measured formation enthalpies by 0.05 eV per atom and volumes by 1.5% on average. Its competing phases and elements may have used any of our builds. Put on one zero, their energies agreed within 0.13 meV per atom in nine of ten, but about one magnetic run in fifty ended in another state."}, "notes": ["A learned potential took the relaxation's first steps, and DFT finished it. No distortion of lower symmetry was looked for, except any that an order of spins or orbitals brings, so the crystal may be unstable against one.", "The values with spin–orbit coupling rest on a further run, with no atom moved. All the others leave it out.", "The hull is built from a list of measured and predicted phases of these elements, in the same method. Most of those were relaxed by a learned potential and then loosely by DFT, which in a few left the potential's cell as it was.", "In our tests the cohesive energies of 22 transition metals missed by 0.4 eV per atom on average, and a compound carries its elements' errors in proportion.", "The states at the Fermi level are averaged over about 0.1 eV.", "The formation energy is relative to bcc Ta, bcc Nb and tetragonal In.", "Our list of phases has no other structure of this formula, so none was compared."], "values": {"formation_energy_eV_per_atom": -0.017, "energy_above_hull_meV_per_atom": 44, "cohesive_energy_eV_per_atom": 6.2, "band_gap_eV": 0.0, "states_at_fermi_level_per_eV_per_atom": 0.48, "unenhanced_sommerfeld_coefficient_mJ_per_K2_per_mol_of_atoms": 1.13, "density_g_per_cm3": 12.59, "volume_Å3_per_atom": 18.78, "magnetic_order": "none", "formation_energy_with_spin_orbit_eV_per_atom": -0.023, "band_gap_with_spin_orbit_eV": 0.0, "states_at_fermi_level_with_spin_orbit_per_eV_per_atom": 0.49, "dimensions_of_bonding": 3, "is_polar": false, "nearest_neighbours_Å": {"Ta–Nb": 2.83, "Ta–In": 2.98}, "neighbours": {"Ta": "4 Nb at 2.83 Å, 6 Ta (1 at 2.90, 4 at 3.44 and 1 at 3.46 Å) and 4 In at 2.98 Å", "Nb": "8 Ta at 2.83 Å, 2 In at 3.18 Å and 4 Nb at 3.44 Å", "In": "8 Ta at 2.98 Å, 2 Nb at 3.18 Å and 4 In at 3.44 Å"}, "lowest_mixture_of_other_formulas": [{"formula": "Ta", "space_group": "P-42_1m", "share_of_atoms": 0.5, "formation_energy_eV_per_atom": -0.01, "lies_below_the_elements_reference": true, "structure_is_from": "the Materials Project"}, {"formula": "Nb2In5", "space_group": "P4/mbm", "share_of_atoms": 0.269, "formation_energy_eV_per_atom": -0.135, "structure_is_by_analogy": true}, {"formula": "Nb3In", "space_group": "P4/mmm", "share_of_atoms": 0.231, "formation_energy_eV_per_atom": -0.085, "structure_is_from": "Alexandria"}], "energy_above_that_mixture_meV_per_atom": 44}, "structure": {"cell": {"a": 3.436, "c": 6.36}, "sites": [["Ta", "2g", 0, 0, 0.2283], ["Nb", "1c", 0.5, 0.5, 0], ["In", "1d", 0.5, 0.5, 0.5]], "relaxed_in": "r²SCAN", "before_relaxation": {"source": "a calculated one from the Alexandria database", "space_group": "P4/mmm", "cell": {"a": 3.452, "c": 6.396}, "sites": [["Ta", "2g", 0, 0, 0.229], ["Nb", "1c", 0.5, 0.5, 0], ["In", "1d", 0.5, 0.5, 0.5]]}}, "notes_on_the_results": {"notes": ["No lower state came from starting with parallel spins."]}, "run_times": {"relaxation_and_ground_state": ["The learned potential PET-MAD, first guess at the structure, which DFT may not use (4 atoms): 14 s on 4 vCPUs (AMD EPYC).", "r²SCAN single point, 4 runs (4 atoms): from 6 s (392 k-points, light settings) to 8 s (392 k-points, spin-polarised, light settings) on 4 vCPUs (AMD EPYC), summing to 28 s.", "r²SCAN relaxation (4 atoms, 486 k-points, 5 steps): 12 s on 4 vCPUs (AMD EPYC).", "r²SCAN relaxation (4 atoms, 2,744 k-points, 6 steps): 13 s on 16 vCPUs (AMD EPYC).", "r²SCAN single point with band energies (4 atoms, 576 k-points, bands at 270 k-points): 7 s on 4 vCPUs (Intel Xeon).", "r²SCAN single point with density of states (4 atoms, 1,728 k-points): 10 s on 4 vCPUs (Intel Xeon).", "r²SCAN+SOC single point with density of states (4 atoms, 1,728 k-points): 13 s on 16 vCPUs (Intel Xeon).", "Together these used 12 vCPU-minutes."]}}